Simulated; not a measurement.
{"formula": "Ag2TeS3", "space_group": "Cc", "property": "point defect", "of": {"defect": "S vacancy", "site": ["S", "4a", 0.2598, 0.4601, 0.6801]}, "method": {"name": "DD-RSH-CAM supercell at one k-point, with the atoms held where r²SCAN left them after a search in PBEsol, and corrected for its size", "program": "VASP 6.6.1, with our DFT code for the band gap and the permittivities, and pydefect 0.10.1 for the correction", "known_error": "Seven anion vacancies' levels were 0.2 eV from measured ones on average."}, "notes": ["Charges from +2 to 0 were calculated, in a supercell of 48 atoms whose images lie 11.4 Å apart. There, at one mean-value k-point, away from Γ, VASP relaxed nine defect structures with PBEsol, and then, with r²SCAN, the best at each charge that the defect held. A relaxation stops, often at its first step in the second functional, once it is predicted to gain under 4 meV more in the first or 8 meV in the second, and that gain is counted. One that runs out of steps may have up to 50 meV left. The size correction (after Kumagai and Oba) uses a static permittivity of 10.0 to 14.6 by axis. Of three sites it is on the one that is lowest at a charge of +2, by 0.05 and 0.14 eV in PBEsol. Its other charges were started only there, and on another site its levels may differ.", "The remaining notes are on the crystal's structure and ground state.", "r²SCAN puts Cu's and Ag's filled d levels too high, so such a compound's gap is typically 0.6 to 1.1 eV too narrow, and can close."], "caution": "Some of these results are doubtful; see the notes after them.", "values": {"host_band_gap_eV": 2.58, "stable_charges": [2, 0], "further_charges_may_be_stable": true, "transition_levels": [{"charges": "+2/0", "above_valence_band_eV": 0.66, "below_conduction_band_eV": 1.92}]}, "structure": {"cell": {"a": 6.832, "b": 11.562, "c": 7.987, "beta": 115.79}, "sites": [["Ag", "4a", 0, 0.0499, 0], ["Ag", "4a", 0.004, 0.2808, 0.455], ["Te", "4a", 0.0149, 0.3954, 0.9857], ["S", "4a", 0.2308, 0.2287, 0.1007], ["S", "4a", 0.2598, 0.4601, 0.6801], ["S", "4a", 0.281, 0.128, 0.6375]], "relaxed_in": "r²SCAN", "starting_structure": "a measured one from the Crystallography Open Database"}, "ground_state": {"method": "r²SCAN", "program": "our DFT code", "energy_above_hull_meV_per_atom": 0, "magnetic_order": "none"}, "notes_on_the_results": {"notes": ["VASP then ran DD-RSH-CAM on three of the defect's structures and on the perfect cell, with the atoms held. Those are the states that were stable in r²SCAN or might become so, and the hybrid hasn't tested any other charge. The valence-band top is the perfect cell's highest level, moved by r²SCAN's step from its k-point to the true top, and the gap of 2.6 eV is DD-RSH-CAM's by our DFT code. These values leave out spin–orbit coupling, which narrows the ground state's gap by 0.04 eV. DD-RSH-CAM's share of exact exchange falls from 100% at short range to 13% at long range, which is the inverse of the crystal's electronic permittivity, and is half way between at 0.4 Å.", "As the Fermi level rises through the gap, the defect's charge seems to go from +2 to 0. (+2/0) lies 0.66 eV above the valence-band top and 1.92 eV below the conduction-band bottom. It takes more than one electron at once (negative U), and there the charge +1 lies 0.22 eV higher. No negative state was found to be stable in the gap.", "Counting from the valence-band top, the study from r²SCAN's energies, in HSE06's gap of 2.3 eV, has (+2/0) at 0.49 eV. That puts (+2/0) 1.78 eV below HSE06's conduction-band bottom.", "At a charge of +2, its nearest Te (at first 2.40 Å away) moves about 0.45 Å outwards, and its 3 nearest Ag (at first 2.58 to 2.80 Å away) move by 0.4 to 0.7 Å outwards. At a charge of 0, its nearest Te (at first 2.40 Å away) moves about 0.5 Å inwards, and its 3 nearest Ag (at first 2.58 to 2.80 Å away) move by up to 0.6 Å outwards and 0.3 Å inwards.", "At a charge of 0, DD-RSH-CAM leaves a force of 0.8 eV/Å, net of any in the perfect cell, on an atom, so that state might gain up to some tenths of an eV by relaxing.", "No run was made at a negative charge, since the search stops where PBEsol shows no level of the defect's own for more electrons, so such a state isn't ruled out.", "The study in r²SCAN has these doubts, which the hybrid hasn't tested. A separate search, for the crystal's doping limits, found this defect lower, with a formation energy at the valence-band top of 2.68 eV at a charge of −1 and 4.15 eV at −2, though perhaps on another site. So a stable charge or a level may be missing or wrong here."]}, "run_times": {"this_property": ["Our DFT code, r²SCAN DFPT permittivity and Born charges with their ground state (12 atoms, 63 k-points, further k-points of its own for the field's response): 45 s on 16 vCPUs (AMD EPYC).", "Our DFT code, RPA@r²SCAN dielectric matrix at one q-point with its ground state (12 atoms, 3 k-points, 1,185 empty bands, 150 eV screening cutoff): 53 s on 16 vCPUs (Intel Xeon).", "Our DFT code, DD-RSH-CAM single point (12 atoms, 36 k-points): 2.3 min on 16 vCPUs (Intel Xeon).", "Our DFT code, DD-RSH-CAM's screened stand-in single point with band energies (12 atoms, 36 k-points, bands at 3 k-points): 2.8 min on 16 vCPUs (Intel Xeon).", "Our DFT code, r²SCAN single point (12 atoms, 36 k-points): 12 s on 4 vCPUs (Intel Xeon).", "Our DFT code, HSE06 single point with band energies (12 atoms, 36 k-points, bands at 3 k-points): 1.9 min on 16 vCPUs (Intel Xeon).", "Our DFT code, r²SCAN single point with band energies (12 atoms, 84 k-points, bands at 4 k-points): 25 s on 4 vCPUs (Intel Xeon).", "Our DFT code, r²SCAN DFPT Γ-point phonons, permittivity and Born charges with their ground state (12 atoms, 63 k-points, further k-points of its own for the field's response): 84 s on 16 vCPUs (AMD EPYC).", "pydefect, finite-size charge corrections, 10 runs: 2 to 3 s each on 4 vCPUs, summing to 22 s.", "Its runs, timed or not, include those on the perfect crystal, and the semilocal search for the defect's structures."]}}